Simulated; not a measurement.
{"formula": "C10H18N4O4S3", "space_group": "P-1", "property": "spin–orbit splittings at the band edges", "method": {"name": "r²SCAN with spin–orbit coupling", "program": "dft", "known_error": "In our tests on 11 semiconductors with no atom heavier than tellurium, r²SCAN's split-off energies were typically 5% under the measured ones (in Carrier and Wei, arXiv:cond-mat/0403409), while its gaps are usually too narrow, and its spin splittings have had only one test against measurement (Sakano et al., arXiv:1205.3005)."}, "notes": ["The bands, and so the gap, were made self-consistent with spin–orbit coupling, with no atom moved.", "The crystal has an inversion, which with time reversal keeps every level twofold, so no band's spins are split.", "Coordinates of k are in the reciprocal axes of the conventional cell.", "The remaining notes are on the crystal's structure and ground state.", "In a crystal of molecules, the gap in r²SCAN+rVV10 was typically 35 to 45% narrower than by G₀W₀ in our tests."], "values": {"r²SCAN_gap_without_the_coupling_eV": 4.0, "r²SCAN_gap_with_the_coupling_eV": 4.0, "valence_top_at": "Γ", "conduction_bottom_at": "zone-boundary point k = (0, 0.5, 0)", "valence_spin_splitting_meV": 0, "valence_spin_splitting_coefficient_α_eV_Å": 0, "conduction_spin_splitting_meV": 0, "conduction_spin_splitting_coefficient_α_eV_Å": 0}, "structure": {"cell": {"a": 5.627, "b": 11.078, "c": 13.908, "alpha": 113.97, "beta": 102.62, "gamma": 89.79}, "sites": [["C", "2i", 0.017, 0.1583, 0.4896], ["C", "2i", 0.1508, 0.334, 0.9902], ["C", "2i", 0.1296, 0.9317, 0.734], ["C", "2i", 0.2399, 0.4202, 0.3732], ["C", "2i", 0.1804, 0.8984, 0.055], ["C", "2i", 0.239, 0.0919, 0.463], ["C", "2i", 0.2124, 0.7805, 0.9586], ["C", "2i", 0.2699, 0.7259, 0.3063], ["C", "2i", 0.4493, 0.3087, 0.2321], ["C", "2i", 0.4513, 0.3512, 0.8103], ["H", "2i", -0.0378, 0.8895, 0.7403], ["H", "2i", 0.0453, 0.304, 0.9074], ["H", "2i", 0.0586, 0.4013, 0.3188], ["H", "2i", -0.0093, 0.9224, 0.044], ["H", "2i", 0.1121, 0.0323, 0.7401], ["H", "2i", 0.1903, -0.0072, 0.3979], ["H", "2i", 0.2643, 0.4261, 0.0159], ["H", "2i", 0.2679, 0.2581, -0.0028], ["H", "2i", 0.2687, 0.3415, 0.4013], ["H", "2i", 0.2545, 0.5157, 0.4418], ["H", "2i", 0.2253, 0.8787, 0.1275], ["H", "2i", 0.3471, 0.1489, 0.4367], ["H", "2i", 0.2808, 0.9312, 0.798], ["H", "2i", 0.2983, 0.9836, 0.0671], ["H", "2i", 0.3498, 0.0848, 0.5351], ["H", "2i", 0.3375, 0.2582, 0.7821], ["H", "2i", 0.3401, 0.4336, 0.8352], ["H", "2i", 0.3992, 0.6402, 0.1217], ["O", "2i", 0.1831, 0.7911, 0.2573], ["O", "2i", 0.2023, 0.7246, 0.3934], ["O", "2i", 0.3339, 0.2053, 0.2098], ["O", "2i", 0.3867, 0.675, 0.8216], ["N", "2i", 0.0135, 0.2063, 0.5905], ["N", "2i", 0.4296, 0.4257, 0.3169], ["N", "2i", 0.3716, 0.798, 0.9106], ["N", "2i", 0.4505, 0.6442, 0.2777], ["S", "2i", 0.0461, 0.6274, 0.9167], ["S", "2i", 0.2157, 0.8285, 0.6102], ["S", "2i", 0.3983, 0.4315, 0.6458]], "relaxed_in": "r²SCAN+rVV10", "starting_structure": "a measured one from the Crystallography Open Database"}, "ground_state": {"method": "r²SCAN+rVV10", "program": "dft", "energy_above_hull_meV_per_atom": 290, "magnetic_order": "none"}, "notes_on_the_results": {"notes": ["Without the coupling, neither edge is a threefold level that lies clear of the other bands, so no split-off energy is given.", "The remaining notes are on the crystal's structure and ground state.", "Its volume ends 7% smaller than in the measured structure from which it began. The calculation leaves out thermal and zero-point expansion."]}, "run_times": {"this_property": ["r²SCAN single point, 2 runs (78 atoms): 25 s (16 k-points) and 64 s (63 k-points) on 16 vCPUs (Intel Xeon).", "r²SCAN single point with band energies, 2 runs (78 atoms, 16 k-points): 37 s (bands at 52 k-points) and 74 s (bands at 86 k-points) on 16 vCPUs (Intel Xeon).", "r²SCAN+SOC single point with band energies (78 atoms, 16 k-points, with a search for the band edges over many further k-points): 38 s on 16 vCPUs (Intel Xeon).", "Together these used 63 vCPU-minutes."]}}